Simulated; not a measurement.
{"formula": "RhV2S4", "space_group": "C2/m", "property": "electric field gradients and quadrupole couplings", "method": {"name": "r²SCAN", "program": "dft", "known_error": "In our tests on 74 crystals, none a known magnet or with a U, 83 quadrupole couplings lay typically 10% from the measured ones, but small ones can be far off, and in four salts with nearly degenerate d orbitals Fe's Mössbauer splittings were mostly 1.6 to 3 times too large."}, "notes": ["The gradients are for atoms at rest. Vzz is the tensor's principal value of largest size. A coupling is the size of eQVzz/h, for the isotope's tabulated quadrupole moment Q (Stone, IAEA, INDC(NDS)-0833, 2021). A site's number counts its element's sites in the structure's order.", "The gradients are those of the magnetic state, whose order, uneven filling of the orbitals or slight distortion can give a site a gradient or an asymmetry that the structure's symmetry forbids. Where it makes a site's atoms differ, the largest is given. An NQR line leaves out the hyperfine field of that order, which would split it.", "The remaining notes are on the crystal's structure and ground state.", "Without a U, r²SCAN can turn an insulating sulfide or selenide with moments into a metal, as r²SCAN did GaV₄S₈ in our tests, though most such metals had no gap in HSE06 either.", "r²SCAN can give a metal moments that are too large, or that the real one lacks, and can choose the wrong order."], "caution": "Some of these results are doubtful; see the notes after them.", "structure": {"cell": {"a": 12.299, "b": 3.403, "c": 5.955, "beta": 115.83}, "sites": [["Rh", "2a", 0, 0, 0], ["V", "4i", 0.2628, 0, 0.3006], ["S", "4i", 0.113, 0, 0.4448], ["S", "4i", 0.3643, 0, 0.0212]], "relaxed_in": "r²SCAN", "starting_structure": "a calculated one, made by putting other elements into a structure from the Materials Project or the Crystallography Open Database and relaxing it with the learned potential PET-OMat"}, "values": {"sites": {"Rh": {"Vzz_1e21_V_per_m2": 4.24, "asymmetry": 0.61}, "V": {"Vzz_1e21_V_per_m2": 2.12, "asymmetry": 0.55, "Vzz_axis": "towards a neighbouring S", "isotope": "51V", "quadrupole_coupling_size_MHz": 2.67, "highest_NQR_line_MHz": 0.553}, "S1": {"Vzz_1e21_V_per_m2": 5.54, "asymmetry": 0.19, "isotope": "33S", "quadrupole_coupling_size_MHz": 9.29, "highest_NQR_line_MHz": 4.67}, "S2": {"Vzz_1e21_V_per_m2": -6.91, "asymmetry": 0.17, "isotope": "33S", "quadrupole_coupling_size_MHz": 11.6, "highest_NQR_line_MHz": 5.83}}}, "ground_state": {"method": "r²SCAN", "program": "dft", "energy_above_hull_meV_per_atom": 43, "magnetic_order": "antiferromagnetic"}, "notes_on_the_results": {"notes": ["By Löwdin's projections, V's d orbitals hold 3.80 electrons, and dxy + dx²−y² − (dxz + dyz)/2 − dz² is +0.12, with z along the axis of Vzz. These counts move charge from anions to cations, so they compare only between sites with like neighbours, and to about 0.03 electron. A positive imbalance makes Vzz more positive, but uneven p orbitals, which aren't counted, often outweigh it.", "At Rh, S1 and S2, a coarser mesh of k-points may change the gradient by up to a quarter, or by 0.04 × 10²¹ V/m² where it is small.", "The remaining notes are on the crystal's structure and ground state.", "A non-collinear magnetic order, of which none was calculated, is likely to be lower.", "In its magnetic order, a distortion strains the crystal by up to 0.2% and shifts atoms by up to 0.02 Å, which is averaged out in the structure that is given."]}, "run_times": {"this_property": ["r²SCAN single point with electric field gradients, 2 runs (14 atoms, spin-polarised): 62 s (448 k-points) and 92 s (900 k-points) on 16 vCPUs (AMD EPYC).", "r²SCAN single point (14 atoms, 448 k-points, spin-polarised): 87 s on 16 vCPUs (AMD EPYC).", "Together these used 64 vCPU-minutes."]}}